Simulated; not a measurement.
{"formula": "YCuS2", "space_group": "P2_12_12_1", "property": "Seebeck coefficient against doping and temperature", "of": {"carriers": "electrons"}, "method": {"name": "Boltzmann equation at a constant relaxation time, on HSE06's bands with spin–orbit coupling, as our own script fitted them to its levels and r²SCAN's", "program": "The DFT code and BoltzTraP2 26.3.1", "known_error": "In our only tests with gaps over 1 eV in r²SCAN, on three oxides and TiCoSb, whose gaps reach 2.2 eV, it fell short of all 14 measured coefficients, typically by a third. Our checks add no k-points between the lines that a note describes, so a value can occasionally be off by several times what they show, above all where many bands cross near an edge, as in a supercell."}, "notes": ["Each mass is that of one parabolic band with as many electrons and the same conductivity or Seebeck coefficient.", "The values without an axis are for grains of all orientations side by side.", "While one sign of carrier conducts, the coefficient depends on how the relaxation time changes with energy, and not on its length. The second set of values has scattering in proportion to the density of states, which in doped crystals missed measurements by more, nearly always falling short, and sometimes had the wrong sign.", "Doping only moves the Fermi level in the static crystal's bands, which is crude at 10²¹ per cm³. Phonon drag and polarons are left out, and whether the crystal can be so doped or so heated isn't calculated.", "The remaining notes are on the crystal's structure and ground state.", "r²SCAN puts Cu's and Ag's filled d levels too high, so such a compound's gap is typically 0.6 to 1.1 eV too narrow, and can close."], "caution": "The crystal's structure or ground state is in some doubt; see the notes after the results.", "values": {"net_doping_per_cm3": [1e+18, 1e+19, 1e+20, 1e+21], "seebeck_coefficient_microvolt_per_K": {"300 K": [-426, -234, -83, -50], "600 K": [-528, -332, -161, -93], "900 K": [-611, -414, -235, -125]}, "seebeck_coefficient_with_scattering_by_density_of_states_microvolt_per_K": {"300 K": [-376, -187, -46, 1], "600 K": [-462, -267, -91, -1], "900 K": [-517, -320, -134, -17]}, "seebeck_coefficient_by_axis_microvolt_per_K": {"a": {"300 K": [-429, -237, -86, -46], "600 K": [-532, -336, -163, -88], "900 K": [-611, -414, -234, -119]}, "b": {"300 K": [-424, -232, -82, -50], "600 K": [-527, -332, -162, -87], "900 K": [-609, -413, -234, -116]}, "c": {"300 K": [-421, -229, -77, null], "600 K": [-521, -325, -156, null], "900 K": [-612, -416, -241, null]}}, "conductivity_over_relaxation_time_1e18_per_ohm_m_s": {"300 K": [0.049, 0.49, 4.5, 34], "600 K": [0.045, 0.45, 4.2, 33], "900 K": [0.041, 0.41, 3.9, 31]}, "conductivity_over_relaxation_time_by_axis_1e18_per_ohm_m_s": {"a": {"300 K": [0.078, 0.77, 7.4, 55], "600 K": [0.074, 0.73, 7.0, 53], "900 K": [0.067, 0.67, 6.4, 50]}, "b": {"300 K": [0.035, 0.35, 3.1, 25], "600 K": [0.032, 0.32, 2.9, 23], "900 K": [0.029, 0.28, 2.7, 21]}, "c": {"300 K": [0.035, 0.34, 3.0, 21], "600 K": [0.031, 0.3, 2.7, 22], "900 K": [0.027, 0.27, 2.5, null]}}, "fermi_level_above_the_conduction_band_bottom_eV": {"300 K": [-0.06, 0.0, 0.12, 0.38], "600 K": [-0.18, -0.06, 0.1, 0.36], "900 K": [-0.34, -0.15, 0.05, 0.33]}, "conductivity_mass_in_electron_masses": {"300 K": [0.57, 0.58, 0.63, 0.84], "600 K": [0.62, 0.63, 0.67, 0.86], "900 K": [0.69, 0.69, 0.73, 0.91]}, "seebeck_mass_in_electron_masses": {"300 K": [0.59, 0.6, 0.62, 1.7], "600 K": [0.65, 0.66, 0.73, 1.7], "900 K": [0.83, 0.84, 0.93, 1.6]}, "highest_power_factor_over_relaxation_time_1e10_W_per_m_K2_s": {"300 K": 8.4, "600 K": 28, "900 K": 49}, "doping_at_that_power_factor_per_cm3": {"300 K": 1e+21, "600 K": 1e+21, "900 K": 1e+21}, "seebeck_coefficient_at_that_power_factor_microvolt_per_K": {"300 K": -50, "600 K": -93, "900 K": -125}, "with_a_coefficient_of_at_least_100_microvolt_per_K": {"highest_power_factor_over_relaxation_time_1e10_W_per_m_K2_s": {"300 K": 3.4, "600 K": 25}, "doping_at_that_power_factor_per_cm3": {"300 K": 4e+19, "600 K": 7e+20}, "seebeck_coefficient_at_that_power_factor_microvolt_per_K": {"300 K": -131, "600 K": -100}}, "gap_of_these_bands_eV": 2.1}, "structure": {"cell": {"a": 4.21, "b": 6.059, "c": 12.557}, "sites": [["Y", "4a", 0.2272, 0.1862, 0.1233], ["Cu", "4a", 0.008, 0.3111, 0.6287], ["S", "4a", 0.2266, 0.1127, 0.7767], ["S", "4a", 0.2331, 0.5241, 0.9804]], "relaxed_in": "r²SCAN", "starting_structure": "a calculated one from the Materials Cloud three-dimensional crystals database, as copied in the data set Massive Atomic Diversity"}, "ground_state": {"method": "r²SCAN", "program": "dft", "energy_above_hull_meV_per_atom": 52, "magnetic_order": "none"}, "notes_on_the_results": {"notes": ["The bands are r²SCAN's, corrected by a fit to HSE06's own levels at 38 k-points. Near the edges the fit misses a point that is left out of it by about 5 meV, on average.", "The bands have a gap of 2.10 eV, against a gap of 1.34 eV in r²SCAN with spin–orbit coupling.", "The sums count the calculated bands' states within 1.2 eV of the band edges, with BoltzTraP2's limit on the Fermi function's argument (fd._FD_XMAX) set to 60. For the second set, our script finds the mean squared velocity at each energy in bins of 0.005 meV, on up to eight randomly shifted k-meshes.", "BoltzTraP2 interpolated the bands from 301 k-points that symmetry leaves distinct, and misses further points near the edges by about 1 meV. The crystal's lattice planes lie up to 12.6 Å apart, so each k-point near a band edge was put on a line of 12 across the zone, at right angles to those planes. As a check, the sums were repeated with lines of half as many, and with a Fourier series that is smoother from one line to the next, each time with other random shifts. That changes the given tables of Seebeck coefficients and conductivities by 4% or less, with a coefficient's size taken as at least 86 μV/K and at most 500. Any that it changes by over 5%, or doesn't give, is null, as is an axis's coefficient wherever its conductivity is. So is any mass or power factor that rests on one, or itself changes by over 10%, or whose best doping isn't settled.", "The highest power factor is sought among the dopings of 10¹⁷ to 10²¹ per cm³ that give the coefficient the carriers' own sign, and leave the Fermi level within 0.5 eV of the gap. At 300, 600 and 900 K it is still rising at one of those limits. At 300 and 600 K its coefficient is under 100 μV/K in size, so the carriers' own conduction of heat would leave a poor thermoelectric.", "The remaining notes are on the crystal's structure and ground state.", "The crystal lies 52 meV per atom above another structure of this formula, one from the Materials Project in space group Pnma."]}, "run_times": {"this_property": ["r²SCAN+SOC single point with band energies, 6 runs (16 atoms, 30 k-points): from 19 s (bands at 8 k-points) to 63 s (bands at 77 k-points) on 16 vCPUs (AMD EPYC), summing to 3.1 min.", "Gaussian-process model of a hybrid's correction to the bands, 3 runs: 1 to 2 s each on 4 vCPUs (AMD EPYC), summing to 5 s.", "HSE06+SOC single point with band energies, 4 runs (16 atoms, 18 k-points, light settings): from 1.9 min (bands at 6 k-points) to 3.5 min (bands at 9 k-points) on 32 vCPUs, summing to 9.6 min.", "r²SCAN+SOC single point with band energies, 3 runs (16 atoms, 30 k-points): from 61 s (bands at 60 k-points) to 5.1 min (bands at 61 k-points) on 16 vCPUs (Intel Xeon), summing to 8.7 min.", "BoltzTraP2, band interpolation and Boltzmann transport, 3 runs (16 atoms, 24 bands): from 16 s to 24 s (both of those: 301 irreducible k-points) on 4 vCPUs (AMD EPYC), summing to 60 s.", "Together these used 8.3 vCPU-hours."]}}